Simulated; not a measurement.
{"series": "on several surfaces: TiBr₄ binds at X–H and loses Br as HBr", "what_changes": "the surface", "about": "These values are gathered from the members' own records, and the series may have further members that aren't given here. A pair of members is compared in the methods that have both. The methods disagree on it if two put it in opposite orders, each by more than any stated margin, and it's otherwise too close to tell if one is within that margin. Signs are counted likewise. A percentage is null where the mean size is within the margin. Agreement between methods doesn't show that they're right.", "quantities": [{"quantity": "the barrier from the lowest earlier minimum on the surface to the saddle, in eV", "methods_and_checks": [{"for": ["Si(100)-(2×1), with one H on each dimer atom"], "about": "Plane-wave PAW DFT on slabs in VASP 6.6.1, with no zero-point terms. A learned potential proposed the structures, r²SCAN+rVV10 converged them, and any other method is a single point on those. This sort of step hasn't been checked against measurements. Where 17 of our saddles' energies from the gas were set against experiments, mostly for small molecules on silicon and metals, r²SCAN+rVV10 was off by 0.38 eV on average (70% of their mean size), and too low in 16. On the same structures the error was 0.30 eV (55%) in rev-vdW-DF2, 0.28 eV (51%) in RPBE. These checks, and any counts of repeated searches, are from calculations in our DFT code, another code. On our DFT code's structures for 81 cases, VASP's barriers and energies differed from that code's by a mean 0.016 eV in r²SCAN+rVV10 (1.4% of their mean size), by 0.009 eV or less in HSE06-D3(BJ) and RPBE (under 1%), and by 0.031 eV in rev-vdW-DF2 (3%). In the 38 quickest of 64 cases that were repeated whole, r²SCAN+rVV10's values differed by a median 0.013 eV (1%). But three of those searches ended with another path or site, and had values up to fourfold, or 1.5 eV, apart. RPBE has no dispersion term, so can put a state that dispersion binds, as it does a large adsorbed molecule, far too high. The methods' agreement is therefore also counted without it. A value “on a cluster” is a hybrid's on the slab, corrected to the named method on a cluster that is cut from it, and so isn't independent of that hybrid's."}, {"for": ["hydroxylated α-Al₂O₃(0001), with 15.3 bridging OH per nm²"], "about": "Plane-wave PAW DFT on slabs in VASP 6.6.1, with no zero-point terms. A learned potential proposed the structures, r²SCAN+rVV10 converged them, and any other method is a single point on those. This sort of step missed our check against measurements. Against 4 measured apparent activation energies, of silanes with silica's OH and of water with Al–CH₃, with zero-point terms added, r²SCAN+rVV10 was off by 0.27 eV on average (31% of their mean size), and too low in 2. On the same structures the error was 0.26 eV (30%) in HSE06-D3(BJ), 0.28 eV (33%) in rev-vdW-DF2, 0.48 eV (56%) in RPBE. Of 5 differences over 0.3 eV between those cases, r²SCAN+rVV10 had the right sign in 3, and was off by 0.45 eV (55%) on average. One reference was measured in supercritical CO₂, and one is our slope through two measured rates. No barrier of a metal precursor, or on a nitride, was checked. As a rough test of energies, one molecule's ligand exchanges in r²SCAN+rVV10 released this share of a whole cycle's measured heat, which includes the film's condensation: 72% for Al₂O₃. These checks, and any counts of repeated searches, are from calculations in our DFT code, another code. On our DFT code's structures for 81 cases, VASP's barriers and energies differed from that code's by a mean 0.016 eV in r²SCAN+rVV10 (1.4% of their mean size), by 0.009 eV or less in HSE06-D3(BJ) and RPBE (under 1%), and by 0.031 eV in rev-vdW-DF2 (3%). In the 38 quickest of 64 cases that were repeated whole, r²SCAN+rVV10's values differed by a median 0.013 eV (1%). But three of those searches ended with another path or site, and had values up to fourfold, or 1.5 eV, apart. RPBE has no dispersion term, so can put a state that dispersion binds, as it does a large adsorbed molecule, far too high. The methods' agreement is therefore also counted without it."}, {"for": ["α-cristobalite SiO₂(101) with 4.9 single silanols per nm²", "β-Si₃N₄(0001) with 6.0 NH₂ and 6.0 NH per nm²"], "about": "Plane-wave PAW DFT on slabs in VASP 6.6.1, with no zero-point terms. A learned potential proposed the structures, r²SCAN+rVV10 converged them, and any other method is a single point on those. This sort of step missed our check against measurements. Against 4 measured apparent activation energies, of silanes with silica's OH and of water with Al–CH₃, with zero-point terms added, r²SCAN+rVV10 was off by 0.27 eV on average (31% of their mean size), and too low in 2. On the same structures the error was 0.26 eV (30%) in HSE06-D3(BJ), 0.28 eV (33%) in rev-vdW-DF2, 0.48 eV (56%) in RPBE. Of 5 differences over 0.3 eV between those cases, r²SCAN+rVV10 had the right sign in 3, and was off by 0.45 eV (55%) on average. One reference was measured in supercritical CO₂, and one is our slope through two measured rates. No barrier of a metal precursor, or on a nitride, was checked. As a rough test of energies, one molecule's ligand exchanges in r²SCAN+rVV10 released this share of a whole cycle's measured heat, which includes the film's condensation: 72% for Al₂O₃. These checks, and any counts of repeated searches, are from calculations in our DFT code, another code. On our DFT code's structures for 81 cases, VASP's barriers and energies differed from that code's by a mean 0.016 eV in r²SCAN+rVV10 (1.4% of their mean size), by 0.009 eV or less in HSE06-D3(BJ) and RPBE (under 1%), and by 0.031 eV in rev-vdW-DF2 (3%). In the 38 quickest of 64 cases that were repeated whole, r²SCAN+rVV10's values differed by a median 0.013 eV (1%). But three of those searches ended with another path or site, and had values up to fourfold, or 1.5 eV, apart. RPBE has no dispersion term, so can put a state that dispersion binds, as it does a large adsorbed molecule, far too high. The methods' agreement is therefore also counted without it. A value “on a cluster” is a hybrid's on the slab, corrected to the named method on a cluster that is cut from it, and so isn't independent of that hybrid's."}], "members": [{"member": "Si(100)-(2×1), with one H on each dimer atom", "r²SCAN+rVV10": 1.61, "HSE06-D3(BJ)": 1.44, "rev-vdW-DF2": 1.53, "RPBE": 2.04, "ωB97M-V on a cluster": 1.61}, {"member": "hydroxylated α-Al₂O₃(0001), with 15.3 bridging OH per nm²", "r²SCAN+rVV10": 1.0, "HSE06-D3(BJ)": 1.04, "rev-vdW-DF2": 0.94, "RPBE": 1.03}, {"member": "α-cristobalite SiO₂(101) with 4.9 single silanols per nm²", "r²SCAN+rVV10": 0.66, "HSE06-D3(BJ)": 0.66, "rev-vdW-DF2": 0.6, "RPBE": 0.85, "ωB97M-V on a cluster": 0.75}, {"member": "β-Si₃N₄(0001) with 6.0 NH₂ and 6.0 NH per nm²", "note": "Its own record lists a doubt.", "r²SCAN+rVV10": 0.89, "HSE06-D3(BJ)": 0.94, "rev-vdW-DF2": 0.81, "RPBE": 0.79, "ωB97M-V on a cluster": 0.99}], "agreement": {"margin": 0.03, "all methods but RPBE and ωB97M-V on a cluster": {"on_each_member's_sign": {"agree": 4, "disagree": 0}, "on_each_pair's_order": {"agree": 6, "disagree": 0}}, "all methods": {"on_each_member's_sign": {"agree": 4, "disagree": 0}, "on_each_pair's_order": {"agree": 5, "disagree": 1}}, "HSE06-D3(BJ) against r²SCAN+rVV10": {"on_each_member's_sign": {"agree": 4, "disagree": 0}, "on_each_pair's_order": {"agree": 6, "disagree": 0}, "mean_difference": -0.02, "mean_absolute_difference_as_percent_of_the_mean_size": 6.3, "mean_absolute_difference_in_changes_between_members_as_percent_of_their_mean_size": 23.6}, "rev-vdW-DF2 against r²SCAN+rVV10": {"on_each_member's_sign": {"agree": 4, "disagree": 0}, "on_each_pair's_order": {"agree": 6, "disagree": 0}, "mean_difference": -0.07, "mean_absolute_difference_as_percent_of_the_mean_size": 6.7, "mean_absolute_difference_in_changes_between_members_as_percent_of_their_mean_size": 2.7}, "RPBE against r²SCAN+rVV10": {"on_each_member's_sign": {"agree": 4, "disagree": 0}, "on_each_pair's_order": {"agree": 5, "disagree": 1}, "mean_difference": 0.137, "mean_absolute_difference_as_percent_of_the_mean_size": 18.0, "mean_absolute_difference_in_changes_between_members_as_percent_of_their_mean_size": 59.1}, "ωB97M-V on a cluster against r²SCAN+rVV10": {"on_each_member's_sign": {"agree": 3, "disagree": 0}, "on_each_pair's_order": {"agree": 3, "disagree": 0}, "mean_difference": 0.0633, "mean_absolute_difference_as_percent_of_the_mean_size": 6.0, "mean_absolute_difference_in_changes_between_members_as_percent_of_their_mean_size": 10.5}}}, {"quantity": "the largest rise on the whole way from the reactants to the products, any desorption included, in eV", "methods_and_checks": [{"for": ["Si(100)-(2×1), with one H on each dimer atom"], "about": "Plane-wave PAW DFT on slabs in VASP 6.6.1, with no zero-point terms. A learned potential proposed the structures, r²SCAN+rVV10 converged them, and any other method is a single point on those. This sort of step hasn't been checked against measurements. Where 17 of our saddles' energies from the gas were set against experiments, mostly for small molecules on silicon and metals, r²SCAN+rVV10 was off by 0.38 eV on average (70% of their mean size), and too low in 16. On the same structures the error was 0.30 eV (55%) in rev-vdW-DF2, 0.28 eV (51%) in RPBE. These checks, and any counts of repeated searches, are from calculations in our DFT code, another code. On our DFT code's structures for 81 cases, VASP's barriers and energies differed from that code's by a mean 0.016 eV in r²SCAN+rVV10 (1.4% of their mean size), by 0.009 eV or less in HSE06-D3(BJ) and RPBE (under 1%), and by 0.031 eV in rev-vdW-DF2 (3%). In the 38 quickest of 64 cases that were repeated whole, r²SCAN+rVV10's values differed by a median 0.013 eV (1%). But three of those searches ended with another path or site, and had values up to fourfold, or 1.5 eV, apart. RPBE has no dispersion term, so can put a state that dispersion binds, as it does a large adsorbed molecule, far too high. The methods' agreement is therefore also counted without it. A value “on a cluster” is a hybrid's on the slab, corrected to the named method on a cluster that is cut from it, and so isn't independent of that hybrid's."}, {"for": ["hydroxylated α-Al₂O₃(0001), with 15.3 bridging OH per nm²"], "about": "Plane-wave PAW DFT on slabs in VASP 6.6.1, with no zero-point terms. A learned potential proposed the structures, r²SCAN+rVV10 converged them, and any other method is a single point on those. This sort of step missed our check against measurements. Against 4 measured apparent activation energies, of silanes with silica's OH and of water with Al–CH₃, with zero-point terms added, r²SCAN+rVV10 was off by 0.27 eV on average (31% of their mean size), and too low in 2. On the same structures the error was 0.26 eV (30%) in HSE06-D3(BJ), 0.28 eV (33%) in rev-vdW-DF2, 0.48 eV (56%) in RPBE. Of 5 differences over 0.3 eV between those cases, r²SCAN+rVV10 had the right sign in 3, and was off by 0.45 eV (55%) on average. One reference was measured in supercritical CO₂, and one is our slope through two measured rates. No barrier of a metal precursor, or on a nitride, was checked. As a rough test of energies, one molecule's ligand exchanges in r²SCAN+rVV10 released this share of a whole cycle's measured heat, which includes the film's condensation: 72% for Al₂O₃. These checks, and any counts of repeated searches, are from calculations in our DFT code, another code. On our DFT code's structures for 81 cases, VASP's barriers and energies differed from that code's by a mean 0.016 eV in r²SCAN+rVV10 (1.4% of their mean size), by 0.009 eV or less in HSE06-D3(BJ) and RPBE (under 1%), and by 0.031 eV in rev-vdW-DF2 (3%). In the 38 quickest of 64 cases that were repeated whole, r²SCAN+rVV10's values differed by a median 0.013 eV (1%). But three of those searches ended with another path or site, and had values up to fourfold, or 1.5 eV, apart. RPBE has no dispersion term, so can put a state that dispersion binds, as it does a large adsorbed molecule, far too high. The methods' agreement is therefore also counted without it."}, {"for": ["α-cristobalite SiO₂(101) with 4.9 single silanols per nm²", "β-Si₃N₄(0001) with 6.0 NH₂ and 6.0 NH per nm²"], "about": "Plane-wave PAW DFT on slabs in VASP 6.6.1, with no zero-point terms. A learned potential proposed the structures, r²SCAN+rVV10 converged them, and any other method is a single point on those. This sort of step missed our check against measurements. Against 4 measured apparent activation energies, of silanes with silica's OH and of water with Al–CH₃, with zero-point terms added, r²SCAN+rVV10 was off by 0.27 eV on average (31% of their mean size), and too low in 2. On the same structures the error was 0.26 eV (30%) in HSE06-D3(BJ), 0.28 eV (33%) in rev-vdW-DF2, 0.48 eV (56%) in RPBE. Of 5 differences over 0.3 eV between those cases, r²SCAN+rVV10 had the right sign in 3, and was off by 0.45 eV (55%) on average. One reference was measured in supercritical CO₂, and one is our slope through two measured rates. No barrier of a metal precursor, or on a nitride, was checked. As a rough test of energies, one molecule's ligand exchanges in r²SCAN+rVV10 released this share of a whole cycle's measured heat, which includes the film's condensation: 72% for Al₂O₃. These checks, and any counts of repeated searches, are from calculations in our DFT code, another code. On our DFT code's structures for 81 cases, VASP's barriers and energies differed from that code's by a mean 0.016 eV in r²SCAN+rVV10 (1.4% of their mean size), by 0.009 eV or less in HSE06-D3(BJ) and RPBE (under 1%), and by 0.031 eV in rev-vdW-DF2 (3%). In the 38 quickest of 64 cases that were repeated whole, r²SCAN+rVV10's values differed by a median 0.013 eV (1%). But three of those searches ended with another path or site, and had values up to fourfold, or 1.5 eV, apart. RPBE has no dispersion term, so can put a state that dispersion binds, as it does a large adsorbed molecule, far too high. The methods' agreement is therefore also counted without it. A value “on a cluster” is a hybrid's on the slab, corrected to the named method on a cluster that is cut from it, and so isn't independent of that hybrid's."}], "members": [{"member": "Si(100)-(2×1), with one H on each dimer atom", "r²SCAN+rVV10": 1.61, "HSE06-D3(BJ)": 1.44, "rev-vdW-DF2": 1.53, "RPBE": 2.37, "ωB97M-V on a cluster": 1.61}, {"member": "hydroxylated α-Al₂O₃(0001), with 15.3 bridging OH per nm²", "r²SCAN+rVV10": 1.0, "HSE06-D3(BJ)": 1.04, "rev-vdW-DF2": 0.94, "RPBE": 1.29}, {"member": "α-cristobalite SiO₂(101) with 4.9 single silanols per nm²", "r²SCAN+rVV10": 0.66, "HSE06-D3(BJ)": 0.66, "rev-vdW-DF2": 0.6, "RPBE": 1.15, "ωB97M-V on a cluster": 0.75}, {"member": "β-Si₃N₄(0001) with 6.0 NH₂ and 6.0 NH per nm²", "note": "Its own record lists a doubt.", "r²SCAN+rVV10": 0.93, "HSE06-D3(BJ)": 1.0, "rev-vdW-DF2": 0.81, "RPBE": 1.28, "ωB97M-V on a cluster": 0.99}], "agreement": {"margin": 0.03, "all methods but RPBE and ωB97M-V on a cluster": {"on_each_member's_sign": {"agree": 4, "disagree": 0}, "on_each_pair's_order": {"agree": 6, "disagree": 0}}, "all methods": {"on_each_member's_sign": {"agree": 4, "disagree": 0}, "on_each_pair's_order": {"agree": 5, "disagree": 0, "too_close_to_tell": 1}}, "HSE06-D3(BJ) against r²SCAN+rVV10": {"on_each_member's_sign": {"agree": 4, "disagree": 0}, "on_each_pair's_order": {"agree": 6, "disagree": 0}, "mean_difference": -0.015, "mean_absolute_difference_as_percent_of_the_mean_size": 6.7, "mean_absolute_difference_in_changes_between_members_as_percent_of_their_mean_size": 26.0}, "rev-vdW-DF2 against r²SCAN+rVV10": {"on_each_member's_sign": {"agree": 4, "disagree": 0}, "on_each_pair's_order": {"agree": 6, "disagree": 0}, "mean_difference": -0.08, "mean_absolute_difference_as_percent_of_the_mean_size": 7.6, "mean_absolute_difference_in_changes_between_members_as_percent_of_their_mean_size": 6.8}, "RPBE against r²SCAN+rVV10": {"on_each_member's_sign": {"agree": 4, "disagree": 0}, "on_each_pair's_order": {"agree": 5, "disagree": 0, "too_close_to_tell": 1}, "mean_difference": 0.472, "mean_absolute_difference_as_percent_of_the_mean_size": 45.0, "mean_absolute_difference_in_changes_between_members_as_percent_of_their_mean_size": 53.1}, "ωB97M-V on a cluster against r²SCAN+rVV10": {"on_each_member's_sign": {"agree": 3, "disagree": 0}, "on_each_pair's_order": {"agree": 3, "disagree": 0}, "mean_difference": 0.05, "mean_absolute_difference_as_percent_of_the_mean_size": 4.7, "mean_absolute_difference_in_changes_between_members_as_percent_of_their_mean_size": 9.5}}}, {"quantity": "the saddle's energy from the gas, in eV", "methods_and_checks": [{"for": ["Si(100)-(2×1), with one H on each dimer atom"], "about": "Plane-wave PAW DFT on slabs in VASP 6.6.1, with no zero-point terms. A learned potential proposed the structures, r²SCAN+rVV10 converged them, and any other method is a single point on those. This sort of step hasn't been checked against measurements. Where 17 of our saddles' energies from the gas were set against experiments, mostly for small molecules on silicon and metals, r²SCAN+rVV10 was off by 0.38 eV on average (70% of their mean size), and too low in 16. On the same structures the error was 0.30 eV (55%) in rev-vdW-DF2, 0.28 eV (51%) in RPBE. These checks, and any counts of repeated searches, are from calculations in our DFT code, another code. On our DFT code's structures for 81 cases, VASP's barriers and energies differed from that code's by a mean 0.016 eV in r²SCAN+rVV10 (1.4% of their mean size), by 0.009 eV or less in HSE06-D3(BJ) and RPBE (under 1%), and by 0.031 eV in rev-vdW-DF2 (3%). In the 38 quickest of 64 cases that were repeated whole, r²SCAN+rVV10's values differed by a median 0.013 eV (1%). But three of those searches ended with another path or site, and had values up to fourfold, or 1.5 eV, apart. RPBE has no dispersion term, so can put a state that dispersion binds, as it does a large adsorbed molecule, far too high. The methods' agreement is therefore also counted without it. A value “on a cluster” is a hybrid's on the slab, corrected to the named method on a cluster that is cut from it, and so isn't independent of that hybrid's."}, {"for": ["hydroxylated α-Al₂O₃(0001), with 15.3 bridging OH per nm²"], "about": "Plane-wave PAW DFT on slabs in VASP 6.6.1, with no zero-point terms. A learned potential proposed the structures, r²SCAN+rVV10 converged them, and any other method is a single point on those. This sort of step missed our check against measurements. Against 4 measured apparent activation energies, of silanes with silica's OH and of water with Al–CH₃, with zero-point terms added, r²SCAN+rVV10 was off by 0.27 eV on average (31% of their mean size), and too low in 2. On the same structures the error was 0.26 eV (30%) in HSE06-D3(BJ), 0.28 eV (33%) in rev-vdW-DF2, 0.48 eV (56%) in RPBE. Of 5 differences over 0.3 eV between those cases, r²SCAN+rVV10 had the right sign in 3, and was off by 0.45 eV (55%) on average. One reference was measured in supercritical CO₂, and one is our slope through two measured rates. No barrier of a metal precursor, or on a nitride, was checked. As a rough test of energies, one molecule's ligand exchanges in r²SCAN+rVV10 released this share of a whole cycle's measured heat, which includes the film's condensation: 72% for Al₂O₃. These checks, and any counts of repeated searches, are from calculations in our DFT code, another code. On our DFT code's structures for 81 cases, VASP's barriers and energies differed from that code's by a mean 0.016 eV in r²SCAN+rVV10 (1.4% of their mean size), by 0.009 eV or less in HSE06-D3(BJ) and RPBE (under 1%), and by 0.031 eV in rev-vdW-DF2 (3%). In the 38 quickest of 64 cases that were repeated whole, r²SCAN+rVV10's values differed by a median 0.013 eV (1%). But three of those searches ended with another path or site, and had values up to fourfold, or 1.5 eV, apart. RPBE has no dispersion term, so can put a state that dispersion binds, as it does a large adsorbed molecule, far too high. The methods' agreement is therefore also counted without it."}, {"for": ["α-cristobalite SiO₂(101) with 4.9 single silanols per nm²", "β-Si₃N₄(0001) with 6.0 NH₂ and 6.0 NH per nm²"], "about": "Plane-wave PAW DFT on slabs in VASP 6.6.1, with no zero-point terms. A learned potential proposed the structures, r²SCAN+rVV10 converged them, and any other method is a single point on those. This sort of step missed our check against measurements. Against 4 measured apparent activation energies, of silanes with silica's OH and of water with Al–CH₃, with zero-point terms added, r²SCAN+rVV10 was off by 0.27 eV on average (31% of their mean size), and too low in 2. On the same structures the error was 0.26 eV (30%) in HSE06-D3(BJ), 0.28 eV (33%) in rev-vdW-DF2, 0.48 eV (56%) in RPBE. Of 5 differences over 0.3 eV between those cases, r²SCAN+rVV10 had the right sign in 3, and was off by 0.45 eV (55%) on average. One reference was measured in supercritical CO₂, and one is our slope through two measured rates. No barrier of a metal precursor, or on a nitride, was checked. As a rough test of energies, one molecule's ligand exchanges in r²SCAN+rVV10 released this share of a whole cycle's measured heat, which includes the film's condensation: 72% for Al₂O₃. These checks, and any counts of repeated searches, are from calculations in our DFT code, another code. On our DFT code's structures for 81 cases, VASP's barriers and energies differed from that code's by a mean 0.016 eV in r²SCAN+rVV10 (1.4% of their mean size), by 0.009 eV or less in HSE06-D3(BJ) and RPBE (under 1%), and by 0.031 eV in rev-vdW-DF2 (3%). In the 38 quickest of 64 cases that were repeated whole, r²SCAN+rVV10's values differed by a median 0.013 eV (1%). But three of those searches ended with another path or site, and had values up to fourfold, or 1.5 eV, apart. RPBE has no dispersion term, so can put a state that dispersion binds, as it does a large adsorbed molecule, far too high. The methods' agreement is therefore also counted without it. A value “on a cluster” is a hybrid's on the slab, corrected to the named method on a cluster that is cut from it, and so isn't independent of that hybrid's."}], "members": [{"member": "Si(100)-(2×1), with one H on each dimer atom", "r²SCAN+rVV10": 1.22, "HSE06-D3(BJ)": 0.8, "rev-vdW-DF2": 1.1, "RPBE": 2.37, "ωB97M-V on a cluster": 1.03}, {"member": "hydroxylated α-Al₂O₃(0001), with 15.3 bridging OH per nm²", "r²SCAN+rVV10": -0.28, "HSE06-D3(BJ)": -0.58, "rev-vdW-DF2": -0.21, "RPBE": 1.29}, {"member": "α-cristobalite SiO₂(101) with 4.9 single silanols per nm²", "r²SCAN+rVV10": -0.03, "HSE06-D3(BJ)": -0.18, "rev-vdW-DF2": 0.01, "RPBE": 1.15, "ωB97M-V on a cluster": -0.08}, {"member": "β-Si₃N₄(0001) with 6.0 NH₂ and 6.0 NH per nm²", "note": "Its own record lists a doubt.", "r²SCAN+rVV10": -0.06, "HSE06-D3(BJ)": -0.38, "rev-vdW-DF2": 0.05, "RPBE": 1.28, "ωB97M-V on a cluster": -0.19}], "agreement": {"margin": 0.03, "all methods but RPBE and ωB97M-V on a cluster": {"on_each_member's_sign": {"agree": 2, "disagree": 1, "too_close_to_tell": 1}, "on_each_pair's_order": {"agree": 5, "disagree": 1}}, "all methods": {"on_each_member's_sign": {"agree": 1, "disagree": 3}, "on_each_pair's_order": {"agree": 3, "disagree": 2, "too_close_to_tell": 1}}, "HSE06-D3(BJ) against r²SCAN+rVV10": {"on_each_member's_sign": {"agree": 3, "disagree": 0, "too_close_to_tell": 1}, "on_each_pair's_order": {"agree": 5, "disagree": 0, "too_close_to_tell": 1}, "mean_difference": -0.297, "mean_absolute_difference_as_percent_of_the_mean_size": 74.8, "mean_absolute_difference_in_changes_between_members_as_percent_of_their_mean_size": 18.3}, "rev-vdW-DF2 against r²SCAN+rVV10": {"on_each_member's_sign": {"agree": 2, "disagree": 1, "too_close_to_tell": 1}, "on_each_pair's_order": {"agree": 5, "disagree": 0, "too_close_to_tell": 1}, "mean_difference": 0.025, "mean_absolute_difference_as_percent_of_the_mean_size": 21.4, "mean_absolute_difference_in_changes_between_members_as_percent_of_their_mean_size": 15.9}, "RPBE against r²SCAN+rVV10": {"on_each_member's_sign": {"agree": 1, "disagree": 2, "too_close_to_tell": 1}, "on_each_pair's_order": {"agree": 3, "disagree": 1, "too_close_to_tell": 2}, "mean_difference": 1.31, "mean_absolute_difference_as_percent_of_the_mean_size": 329.6, "mean_absolute_difference_in_changes_between_members_as_percent_of_their_mean_size": 31.3}, "ωB97M-V on a cluster against r²SCAN+rVV10": {"on_each_member's_sign": {"agree": 2, "disagree": 0, "too_close_to_tell": 1}, "on_each_pair's_order": {"agree": 2, "disagree": 0, "too_close_to_tell": 1}, "mean_difference": -0.123, "mean_absolute_difference_as_percent_of_the_mean_size": 28.2, "mean_absolute_difference_in_changes_between_members_as_percent_of_their_mean_size": 10.9}}}, {"quantity": "the adsorption energy, in eV", "methods_and_checks": [{"for": ["Si(100)-(2×1), with one H on each dimer atom"], "about": "Plane-wave PAW DFT on slabs in VASP 6.6.1, with no zero-point terms. A learned potential proposed the structures, r²SCAN+rVV10 converged them, and any other method is a single point on those. This sort of step hasn't been checked against measurements. Where 17 of our saddles' energies from the gas were set against experiments, mostly for small molecules on silicon and metals, r²SCAN+rVV10 was off by 0.38 eV on average (70% of their mean size), and too low in 16. On the same structures the error was 0.30 eV (55%) in rev-vdW-DF2, 0.28 eV (51%) in RPBE. These checks, and any counts of repeated searches, are from calculations in our DFT code, another code. On our DFT code's structures for 81 cases, VASP's barriers and energies differed from that code's by a mean 0.016 eV in r²SCAN+rVV10 (1.4% of their mean size), by 0.009 eV or less in HSE06-D3(BJ) and RPBE (under 1%), and by 0.031 eV in rev-vdW-DF2 (3%). In the 38 quickest of 64 cases that were repeated whole, r²SCAN+rVV10's values differed by a median 0.013 eV (1%). But three of those searches ended with another path or site, and had values up to fourfold, or 1.5 eV, apart. RPBE has no dispersion term, so can put a state that dispersion binds, as it does a large adsorbed molecule, far too high. The methods' agreement is therefore also counted without it. A value “on a cluster” is a hybrid's on the slab, corrected to the named method on a cluster that is cut from it, and so isn't independent of that hybrid's."}, {"for": ["hydroxylated α-Al₂O₃(0001), with 15.3 bridging OH per nm²"], "about": "Plane-wave PAW DFT on slabs in VASP 6.6.1, with no zero-point terms. A learned potential proposed the structures, r²SCAN+rVV10 converged them, and any other method is a single point on those. This sort of step missed our check against measurements. Against 4 measured apparent activation energies, of silanes with silica's OH and of water with Al–CH₃, with zero-point terms added, r²SCAN+rVV10 was off by 0.27 eV on average (31% of their mean size), and too low in 2. On the same structures the error was 0.26 eV (30%) in HSE06-D3(BJ), 0.28 eV (33%) in rev-vdW-DF2, 0.48 eV (56%) in RPBE. Of 5 differences over 0.3 eV between those cases, r²SCAN+rVV10 had the right sign in 3, and was off by 0.45 eV (55%) on average. One reference was measured in supercritical CO₂, and one is our slope through two measured rates. No barrier of a metal precursor, or on a nitride, was checked. As a rough test of energies, one molecule's ligand exchanges in r²SCAN+rVV10 released this share of a whole cycle's measured heat, which includes the film's condensation: 72% for Al₂O₃. These checks, and any counts of repeated searches, are from calculations in our DFT code, another code. On our DFT code's structures for 81 cases, VASP's barriers and energies differed from that code's by a mean 0.016 eV in r²SCAN+rVV10 (1.4% of their mean size), by 0.009 eV or less in HSE06-D3(BJ) and RPBE (under 1%), and by 0.031 eV in rev-vdW-DF2 (3%). In the 38 quickest of 64 cases that were repeated whole, r²SCAN+rVV10's values differed by a median 0.013 eV (1%). But three of those searches ended with another path or site, and had values up to fourfold, or 1.5 eV, apart. RPBE has no dispersion term, so can put a state that dispersion binds, as it does a large adsorbed molecule, far too high. The methods' agreement is therefore also counted without it."}, {"for": ["α-cristobalite SiO₂(101) with 4.9 single silanols per nm²", "β-Si₃N₄(0001) with 6.0 NH₂ and 6.0 NH per nm²"], "about": "Plane-wave PAW DFT on slabs in VASP 6.6.1, with no zero-point terms. A learned potential proposed the structures, r²SCAN+rVV10 converged them, and any other method is a single point on those. This sort of step missed our check against measurements. Against 4 measured apparent activation energies, of silanes with silica's OH and of water with Al–CH₃, with zero-point terms added, r²SCAN+rVV10 was off by 0.27 eV on average (31% of their mean size), and too low in 2. On the same structures the error was 0.26 eV (30%) in HSE06-D3(BJ), 0.28 eV (33%) in rev-vdW-DF2, 0.48 eV (56%) in RPBE. Of 5 differences over 0.3 eV between those cases, r²SCAN+rVV10 had the right sign in 3, and was off by 0.45 eV (55%) on average. One reference was measured in supercritical CO₂, and one is our slope through two measured rates. No barrier of a metal precursor, or on a nitride, was checked. As a rough test of energies, one molecule's ligand exchanges in r²SCAN+rVV10 released this share of a whole cycle's measured heat, which includes the film's condensation: 72% for Al₂O₃. These checks, and any counts of repeated searches, are from calculations in our DFT code, another code. On our DFT code's structures for 81 cases, VASP's barriers and energies differed from that code's by a mean 0.016 eV in r²SCAN+rVV10 (1.4% of their mean size), by 0.009 eV or less in HSE06-D3(BJ) and RPBE (under 1%), and by 0.031 eV in rev-vdW-DF2 (3%). In the 38 quickest of 64 cases that were repeated whole, r²SCAN+rVV10's values differed by a median 0.013 eV (1%). But three of those searches ended with another path or site, and had values up to fourfold, or 1.5 eV, apart. RPBE has no dispersion term, so can put a state that dispersion binds, as it does a large adsorbed molecule, far too high. The methods' agreement is therefore also counted without it. A value “on a cluster” is a hybrid's on the slab, corrected to the named method on a cluster that is cut from it, and so isn't independent of that hybrid's."}], "members": [{"member": "Si(100)-(2×1), with one H on each dimer atom", "r²SCAN+rVV10": -0.38, "HSE06-D3(BJ)": -0.64, "rev-vdW-DF2": -0.42, "RPBE": 0.33, "ωB97M-V on a cluster": -0.58}, {"member": "hydroxylated α-Al₂O₃(0001), with 15.3 bridging OH per nm²", "r²SCAN+rVV10": -1.52, "HSE06-D3(BJ)": -1.94, "rev-vdW-DF2": -1.39, "RPBE": 0.5}, {"member": "α-cristobalite SiO₂(101) with 4.9 single silanols per nm²", "r²SCAN+rVV10": -0.69, "HSE06-D3(BJ)": -0.84, "rev-vdW-DF2": -0.58, "RPBE": 0.3, "ωB97M-V on a cluster": -0.83}, {"member": "β-Si₃N₄(0001) with 6.0 NH₂ and 6.0 NH per nm²", "note": "Its own record lists a doubt.", "r²SCAN+rVV10": -0.89, "HSE06-D3(BJ)": -1.24, "rev-vdW-DF2": -0.76, "RPBE": 0.49, "ωB97M-V on a cluster": -1.07}], "agreement": {"margin": 0.03, "all methods but RPBE and ωB97M-V on a cluster": {"on_each_member's_sign": {"agree": 4, "disagree": 0}, "on_each_pair's_order": {"agree": 6, "disagree": 0}}, "all methods": {"on_each_member's_sign": {"agree": 0, "disagree": 4}, "on_each_pair's_order": {"agree": 0, "disagree": 4, "too_close_to_tell": 2}}, "HSE06-D3(BJ) against r²SCAN+rVV10": {"on_each_member's_sign": {"agree": 4, "disagree": 0}, "on_each_pair's_order": {"agree": 6, "disagree": 0}, "mean_difference": -0.295, "mean_absolute_difference_as_percent_of_the_mean_size": 33.9, "mean_absolute_difference_in_changes_between_members_as_percent_of_their_mean_size": 24.9}, "rev-vdW-DF2 against r²SCAN+rVV10": {"on_each_member's_sign": {"agree": 4, "disagree": 0}, "on_each_pair's_order": {"agree": 6, "disagree": 0}, "mean_difference": 0.0825, "mean_absolute_difference_as_percent_of_the_mean_size": 11.8, "mean_absolute_difference_in_changes_between_members_as_percent_of_their_mean_size": 14.6}, "RPBE against r²SCAN+rVV10": {"on_each_member's_sign": {"agree": 0, "disagree": 4}, "on_each_pair's_order": {"agree": 0, "disagree": 4, "too_close_to_tell": 2}, "mean_difference": 1.27, "mean_absolute_difference_as_percent_of_the_mean_size": 146.6, "mean_absolute_difference_in_changes_between_members_as_percent_of_their_mean_size": 119.3}, "ωB97M-V on a cluster against r²SCAN+rVV10": {"on_each_member's_sign": {"agree": 3, "disagree": 0}, "on_each_pair's_order": {"agree": 3, "disagree": 0}, "mean_difference": -0.173, "mean_absolute_difference_as_percent_of_the_mean_size": 26.5, "mean_absolute_difference_in_changes_between_members_as_percent_of_their_mean_size": 11.8}}}, {"quantity": "the reaction energy, in eV", "methods_and_checks": [{"for": ["Si(100)-(2×1), with one H on each dimer atom"], "about": "Plane-wave PAW DFT on slabs in VASP 6.6.1, with no zero-point terms. A learned potential proposed the structures, r²SCAN+rVV10 converged them, and any other method is a single point on those. This sort of step hasn't been checked against measurements. Where 17 of our saddles' energies from the gas were set against experiments, mostly for small molecules on silicon and metals, r²SCAN+rVV10 was off by 0.38 eV on average (70% of their mean size), and too low in 16. On the same structures the error was 0.30 eV (55%) in rev-vdW-DF2, 0.28 eV (51%) in RPBE. These checks, and any counts of repeated searches, are from calculations in our DFT code, another code. On our DFT code's structures for 81 cases, VASP's barriers and energies differed from that code's by a mean 0.016 eV in r²SCAN+rVV10 (1.4% of their mean size), by 0.009 eV or less in HSE06-D3(BJ) and RPBE (under 1%), and by 0.031 eV in rev-vdW-DF2 (3%). In the 38 quickest of 64 cases that were repeated whole, r²SCAN+rVV10's values differed by a median 0.013 eV (1%). But three of those searches ended with another path or site, and had values up to fourfold, or 1.5 eV, apart. RPBE has no dispersion term, so can put a state that dispersion binds, as it does a large adsorbed molecule, far too high. The methods' agreement is therefore also counted without it. A value “on a cluster” is a hybrid's on the slab, corrected to the named method on a cluster that is cut from it, and so isn't independent of that hybrid's."}, {"for": ["hydroxylated α-Al₂O₃(0001), with 15.3 bridging OH per nm²"], "about": "Plane-wave PAW DFT on slabs in VASP 6.6.1, with no zero-point terms. A learned potential proposed the structures, r²SCAN+rVV10 converged them, and any other method is a single point on those. This sort of step missed our check against measurements. Against 4 measured apparent activation energies, of silanes with silica's OH and of water with Al–CH₃, with zero-point terms added, r²SCAN+rVV10 was off by 0.27 eV on average (31% of their mean size), and too low in 2. On the same structures the error was 0.26 eV (30%) in HSE06-D3(BJ), 0.28 eV (33%) in rev-vdW-DF2, 0.48 eV (56%) in RPBE. Of 5 differences over 0.3 eV between those cases, r²SCAN+rVV10 had the right sign in 3, and was off by 0.45 eV (55%) on average. One reference was measured in supercritical CO₂, and one is our slope through two measured rates. No barrier of a metal precursor, or on a nitride, was checked. As a rough test of energies, one molecule's ligand exchanges in r²SCAN+rVV10 released this share of a whole cycle's measured heat, which includes the film's condensation: 72% for Al₂O₃. These checks, and any counts of repeated searches, are from calculations in our DFT code, another code. On our DFT code's structures for 81 cases, VASP's barriers and energies differed from that code's by a mean 0.016 eV in r²SCAN+rVV10 (1.4% of their mean size), by 0.009 eV or less in HSE06-D3(BJ) and RPBE (under 1%), and by 0.031 eV in rev-vdW-DF2 (3%). In the 38 quickest of 64 cases that were repeated whole, r²SCAN+rVV10's values differed by a median 0.013 eV (1%). But three of those searches ended with another path or site, and had values up to fourfold, or 1.5 eV, apart. RPBE has no dispersion term, so can put a state that dispersion binds, as it does a large adsorbed molecule, far too high. The methods' agreement is therefore also counted without it."}, {"for": ["α-cristobalite SiO₂(101) with 4.9 single silanols per nm²", "β-Si₃N₄(0001) with 6.0 NH₂ and 6.0 NH per nm²"], "about": "Plane-wave PAW DFT on slabs in VASP 6.6.1, with no zero-point terms. A learned potential proposed the structures, r²SCAN+rVV10 converged them, and any other method is a single point on those. This sort of step missed our check against measurements. Against 4 measured apparent activation energies, of silanes with silica's OH and of water with Al–CH₃, with zero-point terms added, r²SCAN+rVV10 was off by 0.27 eV on average (31% of their mean size), and too low in 2. On the same structures the error was 0.26 eV (30%) in HSE06-D3(BJ), 0.28 eV (33%) in rev-vdW-DF2, 0.48 eV (56%) in RPBE. Of 5 differences over 0.3 eV between those cases, r²SCAN+rVV10 had the right sign in 3, and was off by 0.45 eV (55%) on average. One reference was measured in supercritical CO₂, and one is our slope through two measured rates. No barrier of a metal precursor, or on a nitride, was checked. As a rough test of energies, one molecule's ligand exchanges in r²SCAN+rVV10 released this share of a whole cycle's measured heat, which includes the film's condensation: 72% for Al₂O₃. These checks, and any counts of repeated searches, are from calculations in our DFT code, another code. On our DFT code's structures for 81 cases, VASP's barriers and energies differed from that code's by a mean 0.016 eV in r²SCAN+rVV10 (1.4% of their mean size), by 0.009 eV or less in HSE06-D3(BJ) and RPBE (under 1%), and by 0.031 eV in rev-vdW-DF2 (3%). In the 38 quickest of 64 cases that were repeated whole, r²SCAN+rVV10's values differed by a median 0.013 eV (1%). But three of those searches ended with another path or site, and had values up to fourfold, or 1.5 eV, apart. RPBE has no dispersion term, so can put a state that dispersion binds, as it does a large adsorbed molecule, far too high. The methods' agreement is therefore also counted without it. A value “on a cluster” is a hybrid's on the slab, corrected to the named method on a cluster that is cut from it, and so isn't independent of that hybrid's."}], "members": [{"member": "Si(100)-(2×1), with one H on each dimer atom", "r²SCAN+rVV10": 1.14, "HSE06-D3(BJ)": 0.74, "rev-vdW-DF2": 1.06, "RPBE": 1.66, "ωB97M-V on a cluster": 0.79}, {"member": "hydroxylated α-Al₂O₃(0001), with 15.3 bridging OH per nm²", "r²SCAN+rVV10": -1.34, "HSE06-D3(BJ)": -1.72, "rev-vdW-DF2": -1.2, "RPBE": -0.06}, {"member": "α-cristobalite SiO₂(101) with 4.9 single silanols per nm²", "r²SCAN+rVV10": -0.24, "HSE06-D3(BJ)": -0.44, "rev-vdW-DF2": -0.21, "RPBE": 0.21, "ωB97M-V on a cluster": -0.52}, {"member": "β-Si₃N₄(0001) with 6.0 NH₂ and 6.0 NH per nm²", "note": "Its own record lists a doubt.", "r²SCAN+rVV10": -0.02, "HSE06-D3(BJ)": -0.32, "rev-vdW-DF2": 0.02, "RPBE": 0.74, "ωB97M-V on a cluster": -0.27}], "agreement": {"margin": 0.03, "all methods but RPBE and ωB97M-V on a cluster": {"on_each_member's_sign": {"agree": 3, "disagree": 0, "too_close_to_tell": 1}, "on_each_pair's_order": {"agree": 6, "disagree": 0}}, "all methods": {"on_each_member's_sign": {"agree": 2, "disagree": 2}, "on_each_pair's_order": {"agree": 6, "disagree": 0}}, "HSE06-D3(BJ) against r²SCAN+rVV10": {"on_each_member's_sign": {"agree": 3, "disagree": 0, "too_close_to_tell": 1}, "on_each_pair's_order": {"agree": 6, "disagree": 0}, "mean_difference": -0.32, "mean_absolute_difference_as_percent_of_the_mean_size": 46.7, "mean_absolute_difference_in_changes_between_members_as_percent_of_their_mean_size": 8.9}, "rev-vdW-DF2 against r²SCAN+rVV10": {"on_each_member's_sign": {"agree": 3, "disagree": 0, "too_close_to_tell": 1}, "on_each_pair's_order": {"agree": 6, "disagree": 0}, "mean_difference": 0.0325, "mean_absolute_difference_as_percent_of_the_mean_size": 10.6, "mean_absolute_difference_in_changes_between_members_as_percent_of_their_mean_size": 8.7}, "RPBE against r²SCAN+rVV10": {"on_each_member's_sign": {"agree": 2, "disagree": 1, "too_close_to_tell": 1}, "on_each_pair's_order": {"agree": 6, "disagree": 0}, "mean_difference": 0.752, "mean_absolute_difference_as_percent_of_the_mean_size": 109.9, "mean_absolute_difference_in_changes_between_members_as_percent_of_their_mean_size": 35.6}, "ωB97M-V on a cluster against r²SCAN+rVV10": {"on_each_member's_sign": {"agree": 2, "disagree": 0, "too_close_to_tell": 1}, "on_each_pair's_order": {"agree": 3, "disagree": 0}, "mean_difference": -0.293, "mean_absolute_difference_as_percent_of_the_mean_size": 62.9, "mean_absolute_difference_in_changes_between_members_as_percent_of_their_mean_size": 7.2}}}]}